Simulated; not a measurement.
{"formula": "CsAc(CO3)2", "space_group": "C2/c", "property": "elastic stiffness", "method": {"name": "r²SCAN, from the stresses under strains of about 1% with the atoms relaxed, at 0 K", "program": "dft", "known_error": "In our tests of r²SCAN on semiconductors and insulators without moments, the bulk modulus was typically 6% from the measured one (167 crystals), and the shear modulus 4%, mostly too high (57)."}, "notes": ["The constants are the independent ones, in Voigt's notation, with x along a and y in the plane of a and b.", "The first three moduli are a polycrystal's, as Hill's means of Reuss's and Voigt's bounds, and they give the sound speeds and the Debye temperature. The hydrostatic bulk modulus is a single crystal's, in the limit of zero pressure. The minimum conductivity is Cahill's estimate of what vibrations alone would carry in the same solid fully disordered, at high temperature, and isn't the crystal's.", "An elastically stable crystal can still have unstable vibrations.", "The values leave out spin–orbit coupling.", "The remaining notes are on the crystal's structure and ground state.", "The gap in r²SCAN is typically 20 to 30% too narrow, by our tests."], "caution": "Some of these results are doubtful; see the notes after them.", "values": {"bulk_modulus_GPa": 45.8, "shear_modulus_GPa": 18.5, "young_modulus_GPa": 49.0, "poisson_ratio": 0.32, "elastically_stable": true, "elastic_constants_GPa": {"C11": 85.2, "C12": 74.3, "C13": 21.4, "C22": 92.9, "C23": 14.1, "C33": 58.6, "C44": 10.3, "C55": 14.6, "C66": 53.6, "C15": 5.2, "C25": -1.4, "C35": 6.8, "C46": -0.5}, "density_g_per_cm3": 4.76, "hydrostatic_bulk_modulus_GPa": 40.9, "bulk_modulus_bounds_GPa": [40.9, 50.7], "shear_modulus_bounds_GPa": [12.9, 24.2], "universal_anisotropy_index": 4.6, "bulk_over_shear_modulus": 2.47, "young_moduli_along_x_y_z_GPa": [22.1, 25.5, 50.9], "linear_compressibilities_along_x_y_z_per_TPa": [3.69, 5.37, 15.3], "longitudinal_sound_speed_km_per_s": 3.85, "transverse_sound_speed_km_per_s": 1.97, "mean_sound_speed_km_per_s": 2.21, "debye_temperature_K": 257, "minimum_lattice_thermal_conductivity_W_per_m_K": 0.66}, "structure": {"cell": {"a": 9.439, "b": 10.039, "c": 7.656, "beta": 112.68}, "sites": [["Cs", "4e", 0, 0.1162, 0.25], ["Ac", "4e", 0, 0.6094, 0.25], ["C", "8f", 0.2269, 0.3853, 0.2545], ["O", "8f", 0.093, 0.3878, 0.1143], ["O", "8f", 0.1781, 0.2084, 0.7312], ["O", "8f", 0.2423, 0.0208, 0.623]], "relaxed_in": "r²SCAN", "starting_structure": "a calculated one from the Alexandria database"}, "ground_state": {"method": "r²SCAN", "program": "dft", "energy_above_hull_meV_per_atom": 0, "magnetic_order": "none"}, "notes_on_the_results": {"notes": ["The crystal is so anisotropic that its polycrystal's shear modulus, and what follows from that, is only a rough guide."]}, "run_times": {"this_property": ["r²SCAN relaxation in a fixed cell for the elastic constants, 9 runs (20 atoms, 60 k-points): from 28 s (7 steps) to 2.5 min (11 steps) on 16 vCPUs, summing to 13 min."]}}